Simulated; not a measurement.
{"series": "Dopants on 3.12% of the P sites of AlP (7.6×10²⁰ cm⁻³)", "what_changes": "the dopant", "about": "These values are gathered from the members' own records, and the series may have further members that aren't given here. A pair of members is compared in the methods that have both. The methods disagree on it if two put it in opposite orders, each by more than any stated margin, and it's otherwise too close to tell if one is within that margin. Signs are counted likewise. A percentage is null where the mean size is within the margin. Agreement between methods doesn't show that they're right.", "quantities": [{"quantity": "free electrons for each dopant, with holes negative", "methods_and_checks": ["Plane-wave PAW calculations in VASP 6.6.1 (our patched build) of ordered supercells with the undoped lattice, on r²SCAN's structures (with rVV10 in a layered host), with no spin–orbit coupling. Our own script unfolds their bands onto the host's."], "members": [{"member": "C", "HSE06": -1.0, "r²SCAN": -1.0, "TASK": -1.0, "LAK": -1.0}, {"member": "O", "note": "It lowers its site's symmetry to the point group 3m. In HSE06, r²SCAN, TASK and LAK it has a moment. In HSE06, r²SCAN, TASK and LAK other states lie between the host's edges, so the cell's own gap is narrower.", "HSE06": 0.0, "r²SCAN": 0.0, "TASK": 0.0, "LAK": 0.0}, {"member": "Si", "note": "Another site or form lies close, and the other methods might prefer it. In HSE06, r²SCAN, TASK and LAK it has a moment. In HSE06, r²SCAN, TASK and LAK its carriers are neither clearly free nor clearly bound. In HSE06, r²SCAN, TASK and LAK a band edge isn't well defined."}, {"member": "S", "HSE06": 1.0, "r²SCAN": 1.0, "TASK": 1.0, "LAK": 1.0}, {"member": "Ge", "note": "Another site or form lies close, and the other methods might prefer it. In HSE06, r²SCAN, TASK and LAK it has a moment. In HSE06, r²SCAN, TASK and LAK its carriers are neither clearly free nor clearly bound. In HSE06, r²SCAN, TASK and LAK a band edge isn't well defined."}, {"member": "Se", "HSE06": 1.0, "r²SCAN": 1.0, "TASK": 1.0, "LAK": 1.0}, {"member": "Te", "note": "In HSE06, r²SCAN, TASK and LAK its effect on the Fermi level is uncertain.", "HSE06": 1.0, "r²SCAN": 1.0, "TASK": 1.0, "LAK": 1.0}], "agreement": {"margin": 0.15, "all methods": {"on_each_member's_sign": {"agree": 4, "disagree": 0, "too_close_to_tell": 1}, "on_each_pair's_order": {"agree": 7, "disagree": 0, "too_close_to_tell": 3}}, "r²SCAN against HSE06": {"on_each_member's_sign": {"agree": 4, "disagree": 0, "too_close_to_tell": 1}, "on_each_pair's_order": {"agree": 7, "disagree": 0, "too_close_to_tell": 3}, "mean_difference": 0.0, "mean_absolute_difference_as_percent_of_the_mean_size": 0.0, "mean_absolute_difference_in_changes_between_members_as_percent_of_their_mean_size": 0.0}, "TASK against HSE06": {"on_each_member's_sign": {"agree": 4, "disagree": 0, "too_close_to_tell": 1}, "on_each_pair's_order": {"agree": 7, "disagree": 0, "too_close_to_tell": 3}, "mean_difference": 0.0, "mean_absolute_difference_as_percent_of_the_mean_size": 0.0, "mean_absolute_difference_in_changes_between_members_as_percent_of_their_mean_size": 0.0}, "LAK against HSE06": {"on_each_member's_sign": {"agree": 4, "disagree": 0, "too_close_to_tell": 1}, "on_each_pair's_order": {"agree": 7, "disagree": 0, "too_close_to_tell": 3}, "mean_difference": 0.0, "mean_absolute_difference_as_percent_of_the_mean_size": 0.0, "mean_absolute_difference_in_changes_between_members_as_percent_of_their_mean_size": 0.0}}}, {"quantity": "the change in the gap between the host's band edges, at the undoped lattice, in eV", "methods_and_checks": ["Plane-wave PAW calculations in VASP 6.6.1 (our patched build) of ordered supercells with the undoped lattice, on r²SCAN's structures (with rVV10 in a layered host), with no spin–orbit coupling. Our own script unfolds their bands onto the host's. None of these functionals has the carriers' dynamical screening, which narrows a real doped crystal's gap, and only the hybrid has part of their exchange. The gap's narrowing by carriers missed our check: for Si in β-Ga₂O₃ and Zn in GaAs, HSE06 gave only about 12% of that inferred from measurements, and the meta-GGAs about 5%. For 11 isovalent dopants in tetrahedral hosts and In₂O₃, HSE06's change of gap, with the lattice free, always had the measured sign, and a median error of 0.02 eV, or 18% (15 to 34% in the meta-GGAs). It missed our check on the differences between one host's dopants. The array's shape matters. For 147 dopants in two shapes of cell, scaled to one concentration, r²SCAN's change of gap differed by a median of 0.012 eV (28% of it), and for one in ten by over 0.04 eV, or more than its own size. The edges are the host's own, at Γ and at X, and each is the mean of any states that the dopant splits, at one k-point of the cell. Its own states, a split-off one or another valley may lie further into the gap."], "members": [{"member": "C", "HSE06": -0.035, "r²SCAN": -0.011, "TASK": -0.014, "LAK": -0.013}, {"member": "O", "note": "It lowers its site's symmetry to the point group 3m. In HSE06, r²SCAN, TASK and LAK it has a moment. In HSE06, r²SCAN, TASK and LAK other states lie between the host's edges, so the cell's own gap is narrower.", "HSE06": 0.057, "r²SCAN": 0.053, "TASK": 0.062, "LAK": 0.042}, {"member": "Si", "note": "Another site or form lies close, and the other methods might prefer it. In HSE06, r²SCAN, TASK and LAK it has a moment. In HSE06, r²SCAN, TASK and LAK its carriers are neither clearly free nor clearly bound. In HSE06, r²SCAN, TASK and LAK a band edge isn't well defined."}, {"member": "S", "HSE06": -0.006, "r²SCAN": 0.015, "TASK": -0.014, "LAK": 0.018}, {"member": "Ge", "note": "Another site or form lies close, and the other methods might prefer it. In HSE06, r²SCAN, TASK and LAK it has a moment. In HSE06, r²SCAN, TASK and LAK its carriers are neither clearly free nor clearly bound. In HSE06, r²SCAN, TASK and LAK a band edge isn't well defined."}, {"member": "Se", "HSE06": -0.011, "r²SCAN": 0.013, "TASK": -0.017, "LAK": 0.014}, {"member": "Te", "note": "In HSE06, r²SCAN, TASK and LAK its effect on the Fermi level is uncertain.", "HSE06": -0.045, "r²SCAN": -0.018, "TASK": -0.053, "LAK": -0.022}], "agreement": {"margin": 0.01, "all methods": {"on_each_member's_sign": {"agree": 3, "disagree": 2}, "on_each_pair's_order": {"agree": 6, "disagree": 0, "too_close_to_tell": 4}}, "r²SCAN against HSE06": {"on_each_member's_sign": {"agree": 3, "disagree": 1, "too_close_to_tell": 1}, "on_each_pair's_order": {"agree": 8, "disagree": 0, "too_close_to_tell": 2}, "mean_difference": 0.0184, "mean_absolute_difference_as_percent_of_the_mean_size": 64.9, "mean_absolute_difference_in_changes_between_members_as_percent_of_their_mean_size": 27.9}, "TASK against HSE06": {"on_each_member's_sign": {"agree": 4, "disagree": 0, "too_close_to_tell": 1}, "on_each_pair's_order": {"agree": 6, "disagree": 0, "too_close_to_tell": 4}, "mean_difference": 0.0008, "mean_absolute_difference_as_percent_of_the_mean_size": 31.2, "mean_absolute_difference_in_changes_between_members_as_percent_of_their_mean_size": 30.5}, "LAK against HSE06": {"on_each_member's_sign": {"agree": 3, "disagree": 1, "too_close_to_tell": 1}, "on_each_pair's_order": {"agree": 8, "disagree": 0, "too_close_to_tell": 2}, "mean_difference": 0.0158, "mean_absolute_difference_as_percent_of_the_mean_size": 70.8, "mean_absolute_difference_in_changes_between_members_as_percent_of_their_mean_size": 35.2}}}, {"quantity": "the change in the gap once the lattice is free, in eV", "methods_and_checks": ["Plane-wave PAW calculations in VASP 6.6.1 (our patched build) of ordered supercells with the undoped lattice, on r²SCAN's structures (with rVV10 in a layered host), with no spin–orbit coupling. Our own script unfolds their bands onto the host's. None of these functionals has the carriers' dynamical screening, which narrows a real doped crystal's gap, and only the hybrid has part of their exchange. The gap's narrowing by carriers missed our check: for Si in β-Ga₂O₃ and Zn in GaAs, HSE06 gave only about 12% of that inferred from measurements, and the meta-GGAs about 5%. For 11 isovalent dopants in tetrahedral hosts and In₂O₃, HSE06's change of gap, with the lattice free, always had the measured sign, and a median error of 0.02 eV, or 18% (15 to 34% in the meta-GGAs). It missed our check on the differences between one host's dopants. The array's shape matters. For 147 dopants in two shapes of cell, scaled to one concentration, r²SCAN's change of gap differed by a median of 0.012 eV (28% of it), and for one in ten by over 0.04 eV, or more than its own size. The edges are the host's own, at Γ and at X, and each is the mean of any states that the dopant splits, at one k-point of the cell. Its own states, a split-off one or another valley may lie further into the gap. To that is added the undoped host's change of gap, in r²SCAN, under the strain that would free the doped cell."], "members": [{"member": "C", "HSE06": -0.063, "r²SCAN": -0.04, "TASK": -0.043, "LAK": -0.042}, {"member": "O", "note": "It lowers its site's symmetry to the point group 3m. In HSE06, r²SCAN, TASK and LAK it has a moment. In HSE06, r²SCAN, TASK and LAK other states lie between the host's edges, so the cell's own gap is narrower.", "HSE06": 0.035, "r²SCAN": 0.031, "TASK": 0.04, "LAK": 0.02}, {"member": "Si", "note": "Another site or form lies close, and the other methods might prefer it. In HSE06, r²SCAN, TASK and LAK it has a moment. In HSE06, r²SCAN, TASK and LAK its carriers are neither clearly free nor clearly bound. In HSE06, r²SCAN, TASK and LAK a band edge isn't well defined."}, {"member": "S", "HSE06": -0.011, "r²SCAN": 0.01, "TASK": -0.02, "LAK": 0.012}, {"member": "Ge", "note": "Another site or form lies close, and the other methods might prefer it. In HSE06, r²SCAN, TASK and LAK it has a moment. In HSE06, r²SCAN, TASK and LAK its carriers are neither clearly free nor clearly bound. In HSE06, r²SCAN, TASK and LAK a band edge isn't well defined."}, {"member": "Se", "HSE06": -0.009, "r²SCAN": 0.015, "TASK": -0.014, "LAK": 0.017}, {"member": "Te", "note": "In HSE06, r²SCAN, TASK and LAK its effect on the Fermi level is uncertain.", "HSE06": -0.029, "r²SCAN": -0.002, "TASK": -0.038, "LAK": -0.007}], "agreement": {"margin": 0.01, "all methods": {"on_each_member's_sign": {"agree": 2, "disagree": 2, "too_close_to_tell": 1}, "on_each_pair's_order": {"agree": 6, "disagree": 0, "too_close_to_tell": 4}}, "r²SCAN against HSE06": {"on_each_member's_sign": {"agree": 2, "disagree": 0, "too_close_to_tell": 3}, "on_each_pair's_order": {"agree": 9, "disagree": 0, "too_close_to_tell": 1}, "mean_difference": 0.0182, "mean_absolute_difference_as_percent_of_the_mean_size": 67.3, "mean_absolute_difference_in_changes_between_members_as_percent_of_their_mean_size": 30.1}, "TASK against HSE06": {"on_each_member's_sign": {"agree": 4, "disagree": 0, "too_close_to_tell": 1}, "on_each_pair's_order": {"agree": 8, "disagree": 0, "too_close_to_tell": 2}, "mean_difference": 0.0004, "mean_absolute_difference_as_percent_of_the_mean_size": 32.7, "mean_absolute_difference_in_changes_between_members_as_percent_of_their_mean_size": 33.3}, "LAK against HSE06": {"on_each_member's_sign": {"agree": 2, "disagree": 1, "too_close_to_tell": 2}, "on_each_pair's_order": {"agree": 7, "disagree": 0, "too_close_to_tell": 3}, "mean_difference": 0.0154, "mean_absolute_difference_as_percent_of_the_mean_size": 72.8, "mean_absolute_difference_in_changes_between_members_as_percent_of_their_mean_size": 38.9}}}, {"quantity": "the lattice's mean linear strain over the dopants' density, in Å³", "methods_and_checks": ["r²SCAN in VASP 6.6.1 (our patched build): the stress of an ordered supercell, relaxed at the undoped lattice, over the host's stiffness. Against measured lattices, for 17 dopants in Si, Ge, diamond, GaAs, GaSb and two oxides, the median error in the strain over the dopants' density was 0.25 Å³, or 9%, with every sign right, which passed our check. In those oxides, Nb's in SrTiO₃ was 1% too large, and Sn's in In₂O₃ 37% too small. It has no layered host."], "members": [{"member": "C", "r²SCAN": -7.01}, {"member": "O", "note": "It lowers its site's symmetry to the point group 3m. In HSE06, r²SCAN, TASK and LAK it has a moment. In HSE06, r²SCAN, TASK and LAK other states lie between the host's edges, so the cell's own gap is narrower.", "r²SCAN": -5.41}, {"member": "Si", "note": "Another site or form lies close, and the other methods might prefer it. In HSE06, r²SCAN, TASK and LAK it has a moment. In HSE06, r²SCAN, TASK and LAK its carriers are neither clearly free nor clearly bound. In HSE06, r²SCAN, TASK and LAK a band edge isn't well defined.", "r²SCAN": 2.02}, {"member": "S", "r²SCAN": -1.34}, {"member": "Ge", "note": "Another site or form lies close, and the other methods might prefer it. In HSE06, r²SCAN, TASK and LAK it has a moment. In HSE06, r²SCAN, TASK and LAK its carriers are neither clearly free nor clearly bound. In HSE06, r²SCAN, TASK and LAK a band edge isn't well defined.", "r²SCAN": 2.34}, {"member": "Se", "r²SCAN": 0.62}, {"member": "Te", "note": "In HSE06, r²SCAN, TASK and LAK its effect on the Fermi level is uncertain.", "r²SCAN": 3.83}]}, {"quantity": "the scattering potential for electrons, in eV Å³", "methods_and_checks": ["Plane-wave PAW calculations in VASP 6.6.1 (our patched build) of ordered supercells with the undoped lattice, on r²SCAN's structures (with rVV10 in a layered host), with no spin–orbit coupling. Our own script unfolds their bands onto the host's. The array folds host states near the conduction edge onto each other, and the dopant's self-consistent potential mixes them. The scattering potential is the root-mean-square matrix element between those that first become nearly level, about 0.00 eV from the edge and 1.15 Å⁻¹ apart, times the cell's volume. Where a second band is nearly level at the same wavevector, the mean includes the element with it too, which may be zero by symmetry. In the Born approximation the rate of scattering between them goes as its square. It isn't a mobility, and says nothing of scattering between other states. It's left out where the dopant mixes them strongly with further levels. It hasn't been checked against measurements."], "members": [{"member": "O", "note": "It lowers its site's symmetry to the point group 3m. In HSE06, r²SCAN, TASK and LAK it has a moment. In HSE06, r²SCAN, TASK and LAK other states lie between the host's edges, so the cell's own gap is narrower.", "TASK": 85.0}, {"member": "S", "HSE06": 63.0, "r²SCAN": 47.0, "TASK": 54.0, "LAK": 48.0}, {"member": "Se", "HSE06": 87.0, "r²SCAN": 69.0, "TASK": 85.0, "LAK": 69.0}, {"member": "Te", "note": "In HSE06, r²SCAN, TASK and LAK its effect on the Fermi level is uncertain.", "HSE06": 110.0, "r²SCAN": 92.0, "TASK": 120.0, "LAK": 91.0}], "agreement": {"margin": 10.0, "all methods": {"on_each_member's_sign": {"agree": 3, "disagree": 0}, "on_each_pair's_order": {"agree": 3, "disagree": 0}}, "HSE06 against TASK": {"on_each_member's_sign": {"agree": 3, "disagree": 0}, "on_each_pair's_order": {"agree": 3, "disagree": 0}, "mean_difference": 0.333, "mean_absolute_difference_as_percent_of_the_mean_size": 8.1, "mean_absolute_difference_in_changes_between_members_as_percent_of_their_mean_size": 28.8}, "r²SCAN against TASK": {"on_each_member's_sign": {"agree": 3, "disagree": 0}, "on_each_pair's_order": {"agree": 3, "disagree": 0}, "mean_difference": -17.0, "mean_absolute_difference_as_percent_of_the_mean_size": 19.7, "mean_absolute_difference_in_changes_between_members_as_percent_of_their_mean_size": 31.8}, "LAK against TASK": {"on_each_member's_sign": {"agree": 3, "disagree": 0}, "on_each_pair's_order": {"agree": 3, "disagree": 0}, "mean_difference": -17.0, "mean_absolute_difference_as_percent_of_the_mean_size": 19.7, "mean_absolute_difference_in_changes_between_members_as_percent_of_their_mean_size": 34.8}}}, {"quantity": "the Fermi level's depth into the conduction band, in eV", "methods_and_checks": ["Plane-wave PAW calculations in VASP 6.6.1 (our patched build) of ordered supercells with the undoped lattice, on r²SCAN's structures (with rVV10 in a layered host), with no spin–orbit coupling. Our own script unfolds their bands onto the host's. The rise of the absorption edge, or of the Fermi level over the valence edge, missed our check: for 10 donors in oxides and GaN, HSE06's was always above the measured one, by a median of 0.24 eV, or 82%, and the meta-GGAs' by 0.23 to 0.29 eV. It had the right order in 39 of the 41 pairs of one lab's samples that differ by over 0.05 eV. Between two shapes of cell, for 120 donors and acceptors in r²SCAN, the dopant's effect on the Fermi level differed by a median of 0.006 eV (2% of its depth), and for one in ten by over 0.04 eV (9%). Its effect on the mass differed by under 4% of the mass for nine in ten."], "members": [{"member": "S", "HSE06": 0.352, "r²SCAN": 0.34, "TASK": 0.36, "LAK": 0.311}, {"member": "Se", "HSE06": 0.343, "r²SCAN": 0.333, "TASK": 0.347, "LAK": 0.305}, {"member": "Te", "note": "In HSE06, r²SCAN, TASK and LAK its effect on the Fermi level is uncertain.", "HSE06": 0.331, "r²SCAN": 0.324, "TASK": 0.329, "LAK": 0.295}], "agreement": {"margin": 0.03, "all methods": {"on_each_member's_sign": {"agree": 3, "disagree": 0}, "on_each_pair's_order": {"agree": 0, "disagree": 0, "too_close_to_tell": 3}}, "r²SCAN against HSE06": {"on_each_member's_sign": {"agree": 3, "disagree": 0}, "on_each_pair's_order": {"agree": 0, "disagree": 0, "too_close_to_tell": 3}, "mean_difference": -0.00967, "mean_absolute_difference_as_percent_of_the_mean_size": 2.8, "mean_absolute_difference_in_changes_between_members_as_percent_of_their_mean_size": null}, "TASK against HSE06": {"on_each_member's_sign": {"agree": 3, "disagree": 0}, "on_each_pair's_order": {"agree": 0, "disagree": 0, "too_close_to_tell": 3}, "mean_difference": 0.00333, "mean_absolute_difference_as_percent_of_the_mean_size": 1.4, "mean_absolute_difference_in_changes_between_members_as_percent_of_their_mean_size": null}, "LAK against HSE06": {"on_each_member's_sign": {"agree": 3, "disagree": 0}, "on_each_pair's_order": {"agree": 0, "disagree": 0, "too_close_to_tell": 3}, "mean_difference": -0.0383, "mean_absolute_difference_as_percent_of_the_mean_size": 11.2, "mean_absolute_difference_in_changes_between_members_as_percent_of_their_mean_size": null}}}, {"quantity": "the electrons' optical mass, in free electron masses", "methods_and_checks": ["Plane-wave PAW calculations in VASP 6.6.1 (our patched build) of ordered supercells with the undoped lattice, on r²SCAN's structures (with rVV10 in a layered host), with no spin–orbit coupling. Our own script unfolds their bands onto the host's. The masses missed our check against measured plasma energies: for 10 pairs of host and dopant, HSE06's median error was 32%, and the meta-GGAs' 19 to 34%. In HSE06, Mo in In₂O₃ got no mass, and counts as a miss. P in Ge was within 1%, Sn in In₂O₃ about 10% too light, C in GaAs 45% too heavy, and Nb in SrTiO₃ 65% too light. Two labs' masses for Al in ZnO themselves differ by a factor of 1.8. Between two shapes of cell, for 120 donors and acceptors in r²SCAN, the dopant's effect on the Fermi level differed by a median of 0.006 eV (2% of its depth), and for one in ten by over 0.04 eV (9%). Its effect on the mass differed by under 4% of the mass for nine in ten."], "members": [{"member": "S", "HSE06": 0.402, "r²SCAN": 0.422, "TASK": 0.4, "LAK": 0.451}, {"member": "Se", "HSE06": 0.397, "r²SCAN": 0.417, "TASK": 0.395, "LAK": 0.445}, {"member": "Te", "note": "In HSE06, r²SCAN, TASK and LAK its effect on the Fermi level is uncertain.", "HSE06": 0.392, "r²SCAN": 0.413, "TASK": 0.389, "LAK": 0.439}], "agreement": {"margin": 0.03, "all methods": {"on_each_member's_sign": {"agree": 3, "disagree": 0}, "on_each_pair's_order": {"agree": 0, "disagree": 0, "too_close_to_tell": 3}}, "r²SCAN against HSE06": {"on_each_member's_sign": {"agree": 3, "disagree": 0}, "on_each_pair's_order": {"agree": 0, "disagree": 0, "too_close_to_tell": 3}, "mean_difference": 0.0203, "mean_absolute_difference_as_percent_of_the_mean_size": 5.1, "mean_absolute_difference_in_changes_between_members_as_percent_of_their_mean_size": null}, "TASK against HSE06": {"on_each_member's_sign": {"agree": 3, "disagree": 0}, "on_each_pair's_order": {"agree": 0, "disagree": 0, "too_close_to_tell": 3}, "mean_difference": -0.00233, "mean_absolute_difference_as_percent_of_the_mean_size": 0.6, "mean_absolute_difference_in_changes_between_members_as_percent_of_their_mean_size": null}, "LAK against HSE06": {"on_each_member's_sign": {"agree": 3, "disagree": 0}, "on_each_pair's_order": {"agree": 0, "disagree": 0, "too_close_to_tell": 3}, "mean_difference": 0.048, "mean_absolute_difference_as_percent_of_the_mean_size": 12.1, "mean_absolute_difference_in_changes_between_members_as_percent_of_their_mean_size": null}}}, {"quantity": "the electrons' optical mass over that of the undoped host's rigid bands with as many, less one, in %", "methods_and_checks": ["Plane-wave PAW calculations in VASP 6.6.1 (our patched build) of ordered supercells with the undoped lattice, on r²SCAN's structures (with rVV10 in a layered host), with no spin–orbit coupling. Our own script unfolds their bands onto the host's. Between two shapes of cell, for 120 donors and acceptors in r²SCAN, the dopant's effect on the Fermi level differed by a median of 0.006 eV (2% of its depth), and for one in ten by over 0.04 eV (9%). Its effect on the mass differed by under 4% of the mass for nine in ten."], "members": [{"member": "S", "HSE06": -1.0, "r²SCAN": 0.0, "TASK": -1.0, "LAK": 0.0}, {"member": "Se", "HSE06": -3.0, "r²SCAN": -1.0, "TASK": -2.0, "LAK": -1.0}, {"member": "Te", "note": "In HSE06, r²SCAN, TASK and LAK its effect on the Fermi level is uncertain.", "HSE06": -4.0, "r²SCAN": -2.0, "TASK": -4.0, "LAK": -2.0}], "agreement": {"margin": 8.0, "all methods": {"on_each_member's_sign": {"agree": 0, "disagree": 0, "too_close_to_tell": 3}, "on_each_pair's_order": {"agree": 0, "disagree": 0, "too_close_to_tell": 3}}, "r²SCAN against HSE06": {"on_each_member's_sign": {"agree": 0, "disagree": 0, "too_close_to_tell": 3}, "on_each_pair's_order": {"agree": 0, "disagree": 0, "too_close_to_tell": 3}, "mean_difference": 1.67, "mean_absolute_difference_as_percent_of_the_mean_size": null, "mean_absolute_difference_in_changes_between_members_as_percent_of_their_mean_size": null}, "TASK against HSE06": {"on_each_member's_sign": {"agree": 0, "disagree": 0, "too_close_to_tell": 3}, "on_each_pair's_order": {"agree": 0, "disagree": 0, "too_close_to_tell": 3}, "mean_difference": 0.333, "mean_absolute_difference_as_percent_of_the_mean_size": null, "mean_absolute_difference_in_changes_between_members_as_percent_of_their_mean_size": null}, "LAK against HSE06": {"on_each_member's_sign": {"agree": 0, "disagree": 0, "too_close_to_tell": 3}, "on_each_pair's_order": {"agree": 0, "disagree": 0, "too_close_to_tell": 3}, "mean_difference": 1.67, "mean_absolute_difference_as_percent_of_the_mean_size": null, "mean_absolute_difference_in_changes_between_members_as_percent_of_their_mean_size": null}}}]}